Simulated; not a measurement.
{"formula": "C10H12N4O3", "space_group": "P2_1", "property": "relaxed structure and formation energy", "method": {"name": "r²SCAN+rVV10", "program": "dft", "known_error": "On molecular and organic crystals with hydrogen in our tests, none with a Hubbard U, it put 14 formation energies 0.1 eV per atom below their measured enthalpies, and made volumes 5% too small, on average. Its competing phases and elements may have used any of our builds. Put on one zero, their energies agreed within 0.13 meV per atom in nine of ten, but about one magnetic run in fifty ended in another state."}, "notes": ["The hull is built from a list of measured and predicted phases of these elements, in the same method. Most of those were relaxed by a learned potential and then loosely by DFT, which in a few left the potential's cell as it was.", "The formation energy leaves out zero-point energy, which matters with so much hydrogen.", "The cohesive energy is relative to free atoms, and not to free molecules.", "An organic compound can lie far above the hull and still keep, since its bonds change only over high barriers.", "The groups are judged by their atoms' distances, and leave out bonds to metals.", "A label such as C1 counts that element's sites, in the structure's order.", "The formation energy is relative to graphite, H₂ molecules, O₂ molecules and N₂ molecules.", "Our list of phases has no other structure of this formula, so none was compared.", "In a crystal of molecules, the gap in r²SCAN+rVV10 was typically 35 to 45% narrower than by G₀W₀ in our tests."], "values": {"formation_energy_eV_per_atom": -0.201, "energy_above_hull_meV_per_atom": 265, "cohesive_energy_eV_per_atom": 4.78, "band_gap_eV": 3.21, "gap_is_direct": false, "least_direct_gap_eV": 3.23, "density_g_per_cm3": 1.63, "volume_Å3_per_atom": 8.31, "magnetic_order": "none", "covalent_groups_of_non_metals_per_formula_unit": {"C10H12N4O3": 1}, "dimensions_of_bonding": 0, "is_polar": true, "nearest_neighbours_Å": {"H–O": 0.99, "C–H": 1.08, "C–N": 1.31, "C–O": 1.39, "C–C": 1.4}, "neighbours": {"C1 and C3": "1 H at 1.09 to 1.10 Å, 1 O at 1.42 to 1.46 Å and 2 C at 1.51 to 1.53 Å", "C2": "2 H at 1.09 Å (109° apart) and 2 C at 1.52 and 1.53 Å (C–C–C 102°)", "C4 and C9": "1 H at 1.08 to 1.09 Å, 1 N at 1.32 to 1.34 Å and 1 C at 1.40 Å (N–C–C 105 to 120°)", "C5": "1 H at 1.09 Å, 1 O at 1.39 Å, 1 N at 1.48 Å and 1 C at 1.53 Å", "C6": "2 H at 1.10 Å (108° apart), 1 O at 1.41 Å and 1 C at 1.51 Å (O–C–C 108°)", "C7": "2 N at 1.34 and 1.35 Å and 1 C at 1.43 Å", "C8": "3 C (2 at 1.40 and 1 at 1.43 Å)", "C10": "1 H at 1.08 Å and 2 N at 1.31 and 1.35 Å (N–C–N 128°)", "H1, H2, H3, H4, H6, H7, H9, H10, H11 and H12": "1 C at 1.08 to 1.10 Å", "H5 and H8": "1 O at 0.99 Å, facing 1 N at 1.78 to 1.79 Å (O–H···N 160 to 177°)", "O1 and O3": "1 H at 0.99 Å and 1 C at 1.41 to 1.42 Å", "O2": "2 C at 1.39 and 1.46 Å (109° apart)", "N1": "2 C at 1.34 and 1.48 Å and 1 N at 1.35 Å", "N2": "1 C at 1.34 Å and 1 N at 1.35 Å (C–N–N 103°)", "N3 and N4": "2 C at 1.31 to 1.35 Å (114 to 119° apart)"}, "lowest_mixture_of_other_formulas": [{"formula": "NH4CH2O2N", "space_group": "Ibam", "share_of_atoms": 0.569, "formation_energy_eV_per_atom": -0.731, "structure_is_from": "the Materials Project"}, {"formula": "C", "share_of_atoms": 0.293}, {"formula": "NH3", "space_group": "P2_13", "share_of_atoms": 0.138, "formation_energy_eV_per_atom": -0.365, "structure_is_from": "the Materials Project"}], "energy_above_that_mixture_meV_per_atom": 265}, "structure": {"cell": {"a": 4.86, "b": 12.73, "c": 8.036, "beta": 104.35}, "sites": [["C", "2a", 0.0291, 0, 0.3796], ["C", "2a", 0.044, 0.3957, 0.5489], ["C", "2a", 0.0946, 0.0691, 0.5403], ["C", "2a", 0.0955, 0.4106, 0.1265], ["C", "2a", 0.1525, 0.8956, 0.6327], ["C", "2a", 0.1672, 0.615, 0.4174], ["C", "2a", 0.2166, 0.2408, 0.1368], ["C", "2a", 0.2455, 0.3374, 0.0522], ["C", "2a", 0.4139, 0.3347, 0.9344], ["C", "2a", 0.4802, 0.1575, 0.9871], ["H", "2a", 0.0053, 0.329, 0.625], ["H", "2a", 0.0519, 0.4937, 0.1091], ["H", "2a", 0.1487, 0.5324, 0.7187], ["H", "2a", 0.2443, 0.1318, 0.5336], ["H", "2a", 0.241, 0.7018, 0.2261], ["H", "2a", 0.2661, 0.395, 0.5433], ["H", "2a", 0.2663, 0.669, 0.5222], ["H", "2a", 0.2937, 0.0448, 0.2431], ["H", "2a", 0.3369, 0.8442, 0.6451], ["H", "2a", 0.3215, 0.5528, 0.413], ["H", "2a", 0.4628, 0.4033, 0.8666], ["H", "2a", 0.4256, 0.586, 0.0472], ["O", "2a", 0.0798, 0.6672, 0.2579], ["O", "2a", 0.2416, 0.9984, 0.6755], ["O", "2a", 0.2709, 0.9838, 0.3145], ["N", "2a", -0.0018, 0.3556, 0.242], ["N", "2a", 0.0648, 0.2526, 0.2533], ["N", "2a", 0.3351, 0.15, 0.1045], ["N", "2a", 0.4722, 0.7447, 0.0975]], "relaxed_in": "r²SCAN+rVV10", "before_relaxation": {"source": "a measured one from the Crystallography Open Database", "space_group": "P2_1", "cell": {"a": 4.94, "b": 13.153, "c": 8.178, "beta": 102.77}, "sites": [["C", "2a", 0.0166, 0, 0.3815], ["C", "2a", 0.0555, 0.3985, 0.5489], ["C", "2a", 0.0829, 0.0664, 0.539], ["C", "2a", 0.1151, 0.4074, 0.134], ["C", "2a", 0.1352, 0.8971, 0.6264], ["C", "2a", 0.1703, 0.6144, 0.4173], ["C", "2a", 0.2196, 0.242, 0.1427], ["C", "2a", 0.2568, 0.3345, 0.0599], ["C", "2a", 0.4209, 0.3296, 0.9395], ["C", "2a", 0.469, 0.1574, 0.9897], ["H", "2a", 0.0155, 0.3421, 0.6163], ["H", "2a", 0.0962, 0.4764, 0.109], ["H", "2a", 0.1403, 0.5273, 0.7019], ["H", "2a", 0.2135, 0.1199, 0.5242], ["H", "2a", 0.217, 0.6883, 0.227], ["H", "2a", 0.2494, 0.3959, 0.543], ["H", "2a", 0.2573, 0.6612, 0.5049], ["H", "2a", 0.282, 0.036, 0.256], ["H", "2a", 0.2984, 0.855, 0.6252], ["H", "2a", 0.3043, 0.5624, 0.4062], ["H", "2a", 0.4559, 0.3882, 0.884], ["H", "2a", 0.4602, 0.5964, 0.0401], ["O", "2a", 0.0824, 0.6668, 0.2642], ["O", "2a", 0.2194, 0.997, 0.6706], ["O", "2a", 0.2534, 0.985, 0.3121], ["N", "2a", 0.0129, 0.3562, 0.2488], ["N", "2a", 0.07, 0.2551, 0.2592], ["N", "2a", 0.3271, 0.152, 0.1079], ["N", "2a", 0.475, 0.7416, 0.0944]]}}, "measured": ["Measured at an unlisted temperature: a = 4.940 Å, b = 13.153 Å, c = 8.178 Å and β = 102.77° (He et al., Acta Crystallographica C, 2002; COD 2012995). The relaxed volume is 7.1% smaller. In the measured cell, the relaxed fractional coordinates put every atom but H within 0.11 Å of its measured place, and every H within 0.32 Å. A measured place of H is often rough, above all where it was found with X-rays, which hardly see H and put it too near the atom that it is bonded to."], "notes_on_the_results": {"notes": ["DFT reaches this structure both by itself and after a learned potential has taken the relaxation's first steps. No distortion of lower symmetry was looked for, except any that an order of spins or orbitals brings, so the crystal may be unstable against one.", "Its volume ends 7% smaller than in the measured structure from which it began. The calculation leaves out thermal and zero-point expansion.", "The strongest bonds, judged by their lengths, form separate C₁₀H₁₂O₃N₄ groups, and the shortest contact between those is H–N at 1.78 Å. Between atoms other than H it is O–N at 2.74 Å.", "No moments survive from a start with parallel spins.", "The band gap is indirect, from the zone-boundary point k = (0, 0, 0.5) to the zone-boundary point k = (0.5, 0, −0.5). The least direct gap lies at the zone-boundary point k = (0.5, 0, −0.5). Here k is in the reciprocal axes of the conventional cell."]}, "run_times": {"relaxation_and_ground_state": ["The learned potential PET-MAD, first guess at the structure, which DFT may not use (58 atoms): 40 s on 4 vCPUs (AMD EPYC).", "r²SCAN+rVV10 single point, 2 runs (58 atoms, 20 k-points, spin-polarised): 14 to 21 s each on 16 vCPUs (AMD EPYC).", "r²SCAN+rVV10 relaxation, 4 runs (58 atoms): from 13 s (12 k-points, 7 steps) to 45 s (20 k-points, 14 steps) on 16 vCPUs (AMD EPYC), summing to 1.9 min.", "r²SCAN+rVV10 single point with band energies, 2 runs (58 atoms, 20 k-points): 21 s (bands at 33 k-points) and 29 s (bands at 68 k-points) on 16 vCPUs (AMD EPYC).", "Together these used 56 vCPU-minutes."]}}